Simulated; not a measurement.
{"formula": "Sr2AmMoO6", "space_group": "P2_1/c", "property": "relaxed structure and formation energy", "method": {"name": "r²SCAN+U (U = 2.7 eV on Mo)", "program": "dft", "known_error": "On oxides and halides with a U in our tests, it missed measured formation enthalpies by 0.03 eV per atom and volumes by 1% on average."}, "notes": ["DFT took every step of the relaxation. No distortion of lower symmetry was looked for, except any that an order of spins or orbitals brings, so the crystal may be unstable against one.", "The values with spin–orbit coupling rest on a further run, with no atom moved and the spins started along c. All the others leave it out. With Pa to Cm we haven't tested the coupling's effect on the formation energy against measurement, and it can differ much between functionals and between programs.", "The hull is built from a list of measured and predicted phases of these elements, in the same method. Most of those were relaxed by a learned potential and then loosely by DFT, which in a few left the potential's cell as it was.", "The energies of the metals with a U, and of O₂, F₂ and Cl₂, each have a shift that is fitted to measured formation enthalpies.", "The density takes Am's mass number as 243.", "A label such as O1 counts that element's sites, in the structure's order.", "Our list of phases has no other structure of this formula, so none was compared.", "Nearly all the compounds of Am from which the hull is built are copies of like elements' compounds, so a missing competing phase is likelier than usual.", "A partly filled 5f shell has several states in r²SCAN, and a calculation can end in one that is up to 0.1 eV per atom above the lowest, with another gap and another ranking of the magnetic orders. In our tests against measurement, r²SCAN bound trivalent americium too weakly, by about 0.8 eV for each Am atom, and tetravalent by 0.4. So it can make americium divalent where it really isn't.", "The moments on americium are the spins alone, without the orbital moment. In trivalent americium, the usual kind, the orbital moment cancels the spin, so americium may really have no moment.", "Americium has no stable isotope, so this crystal is radioactive.", "With spin–orbit coupling a gap in r²SCAN+U is usually too narrow, so it needn't be nearer the real one than the gap without.", "r²SCAN+U can choose the wrong magnetic order, or give one to a crystal that really has none."], "caution": "Some of these results are doubtful; see the notes after them.", "structure": {"cell": {"a": 5.867, "b": 5.946, "c": 10.086, "beta": 125.21}, "sites": [["Sr", "4e", 0.2644, 0.0398, 0.7499], ["Am", "2a", 0, 0, 0], ["Mo", "2d", 0.5, 0, 0.5], ["O", "4e", 0.1841, 0.0309, 0.2757], ["O", "4e", 0.2726, 0.7023, 0.0455], ["O", "4e", 0.361, 0.2291, 0.0546]], "relaxed_in": "r²SCAN+U (U = 2.7 eV on Mo)", "before_relaxation": {"source": "a guess, made by putting other elements into another crystal's structure, with its cell estimated from like compounds, by learned potentials and a fit to DFT's volumes", "space_group": "P2_1/c", "cell": {"a": 5.843, "b": 5.925, "c": 10.054, "beta": 124.94}, "sites": [["Sr", "4e", 0.2668, 0.0368, 0.7503], ["Am", "2a", 0, 0, 0], ["Mo", "2d", 0.5, 0, 0.5], ["O", "4e", 0.186, 0.0246, 0.2756], ["O", "4e", 0.2796, 0.7007, 0.0482], ["O", "4e", 0.3557, 0.2301, 0.0527]]}}, "values": {"formation_energy_eV_per_atom": -2.885, "energy_above_hull_meV_per_atom": 34, "band_gap_eV": 0.13, "gap_is_direct": true, "least_direct_gap_eV": 0.13, "density_g_per_cm3": 7.05, "volume_Å3_per_atom": 14.37, "magnetic_order": "ferromagnetic", "kind_of_order_is_decided_in_this_method": true, "net_moment_μB_per_formula_unit": 7.0, "formation_energy_with_spin_orbit_eV_per_atom": -2.91, "band_gap_with_spin_orbit_eV": 0.0, "dimensions_of_bonding": 3, "is_polar": false, "nearest_neighbours_Å": {"Mo–O": 1.94, "Am–O": 2.25, "Sr–O": 2.51}, "neighbours": {"Sr": "8 O at 2.51 to 3.00 Å [2 more O at 3.42 to 3.46 Å]", "Am": "6 O (2 at 2.25, 2 at 2.30 and 2 at 2.34 Å) [AmO₆ octahedron, angles 86 to 94°]", "Mo": "6 O (2 at 1.94, 2 at 2.02 and 2 at 2.04 Å) [MoO₆ octahedron]", "O1": "1 Mo at 1.94 Å, 1 Am at 2.34 Å and 2 Sr at 2.53 and 2.64 Å", "O2": "1 Mo at 2.04 Å, 1 Am at 2.25 Å and 3 Sr (1 at 2.54, 1 at 2.74 and 1 at 2.99 Å)", "O3": "1 Mo at 2.02 Å, 1 Am at 2.30 Å and 3 Sr (1 at 2.51, 1 at 2.72 and 1 at 3.00 Å)"}, "shortest_distances_of_other_pairs_Å": {"Sr–Am": 3.43, "Sr–Mo": 3.43}, "lowest_mixture_of_other_formulas": [{"formula": "Sr4Mo3O10", "space_group": "Pbca", "share_of_atoms": 0.425, "formation_energy_eV_per_atom": -2.695, "structure_is_by_analogy": true}, {"formula": "Sr3MoO6", "space_group": "P1", "share_of_atoms": 0.25, "formation_energy_eV_per_atom": -2.848, "structure_is_by_analogy": true}, {"formula": "Am7O12", "space_group": "R-3", "share_of_atoms": 0.237, "formation_energy_eV_per_atom": -3.3, "structure_is_by_analogy": true}, {"formula": "Sr2AmO4", "space_group": "Pbam", "share_of_atoms": 0.087, "formation_energy_eV_per_atom": -3.168, "structure_is_by_analogy": true}], "energy_above_that_mixture_meV_per_atom": 34}, "notes_on_the_results": {"notes": ["Through its 8 O, Sr shares faces with 1 Am and 1 Mo, edges with 4 Sr, 2 Am and 2 Mo, and corners with 6 Sr, 1 Am and 1 Mo. Through its 6 O, Am shares faces with 2 Sr, edges with 4 Sr, and corners with 2 Sr and 6 Mo. Through its 6 O, Mo shares faces with 2 Sr, edges with 4 Sr, and corners with 2 Sr and 6 Am.", "The formation energy is relative to fcc Sr (ferromagnetic in r²SCAN, unlike the real metal; the moments lower that metal by about 8 meV per Sr atom), distorted double hcp Am (antiferromagnetic in r²SCAN, unlike the real metal), Mo's fitted energy and O₂'s fitted energy.", "The relaxed crystal is itself among the listed phases, one built by analogy with a form of Sr₂GdMoO₆.", "Occupations of the d shells' natural orbitals, out of 1 for each spin, with U = 2.7 eV on Mo: Mo, majority 0.95, 0.47, 0.42, 0.40, 0.38 and minority 0.37, 0.36, 0.25, 0.24, 0.20.", "The electrons with a U may settle in several states, and this is the lowest that a search found in this cell.", "The band gap is direct, at the zone-boundary point k = (0.5, 0.5, −0.5). Both edges of the gap belong to the majority spin. The conduction bands are as low at Γ, to within 0.01 eV. r²SCAN puts the filled 5f levels of americium too high and the empty ones too low, so the real gap may be much wider than r²SCAN's, as it was by 1.5 to 2 eV in our tests of three dioxides. Here k is in the reciprocal axes of the conventional cell.", "With spin–orbit coupling it has no gap, as the valence and conduction bands, of both spins together, overlap by at least 0.02 eV."]}, "run_times": {"relaxation_and_ground_state": ["r²SCAN+U single point, 12 runs (20 atoms, spin-polarised): from 20 s (24 k-points, light settings) to 2.1 min (36 k-points) on 4 vCPUs, summing to 14 min.", "r²SCAN+U single point, 24 runs (spin-polarised): from 14 s (20 atoms, 72 k-points, light settings) to 6.2 min (40 atoms, 192 k-points) on 16 vCPUs, summing to 30 min.", "r²SCAN+U single point, 2 runs (spin-polarised): 2.5 min (40 atoms, 192 k-points) and 18 min (80 atoms, 96 k-points) on 32 vCPUs.", "r²SCAN+U search for the lowest filling of the orbitals, 2 runs (20 atoms, 8 k-points, spin-polarised, light settings): 23 s to 5.6 min each on 4 vCPUs.", "r²SCAN+U relaxation, 6 runs (spin-polarised): from 5.4 min (20 atoms, 72 k-points, 10 steps) to 33 min (40 atoms, 80 k-points, 10 steps) on 16 vCPUs, summing to 2.0 h.", "r²SCAN+U single point with band energies, 4 runs (20 atoms, spin-polarised): from 24 s (36 k-points, bands at 18 k-points) to 2.8 min (384 k-points, bands at 150 k-points) on 16 vCPUs, summing to 5.8 min.", "r²SCAN+U+SOC single point with band energies (20 atoms, 36 k-points, bands at 18 k-points): 92 s on 16 vCPUs (AMD EPYC).", "Together these used 55 vCPU-hours."]}}